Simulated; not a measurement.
{"formula": "Li2MnNpO6", "space_group": "R3", "property": "refractive index and optical absorption", "method": {"name": "r²SCAN by independent particles, moved to HSE06's gap, without excitons, local fields, phonons or spin–orbit coupling", "program": "dft", "known_error": "We have no test on magnets, and in our tests on 54 other crystals with direct gaps over 1.2 eV, it missed the refractive index measured below the gap by 3% on average."}, "notes": ["Spin–orbit coupling, which is left out, splits a partly filled f shell, and may change the gap and this spectrum markedly.", "The onsets share the error of HSE06's gap. We have no test on such magnets, and in our tests on four magnetic dioxides of actinides HSE06 missed the measured gap by 0.3 eV on average.", "Coordinates of k are in the reciprocal axes of the conventional cell.", "The remaining notes are on the crystal's structure and ground state.", "A partly filled 5f shell has several states in r²SCAN, and a calculation can end in one that is up to 0.1 eV per atom above the lowest, with another gap and another ranking of the magnetic orders.", "The ground state's moments on neptunium are the spins alone, without the orbital moments that spin–orbit coupling brings. The real moments on neptunium, and their order, may be quite different, or they may vanish.", "r²SCAN puts the filled 5f levels of neptunium too high and the empty ones too low, so the real gap may be much wider than r²SCAN's, as it was by 1.5 to 2 eV in our tests of three dioxides.", "r²SCAN can choose the wrong magnetic order, or give one to a crystal that really has none."], "caution": "Some of these results are doubtful; see the notes after them.", "structure": {"cell": {"a": 5.127, "c": 13.638}, "sites": [["Li", "3a", 0, 0, 0], ["Li", "3a", 0, 0, 0.5004], ["Mn", "3a", 0, 0, 0.214], ["Np", "3a", 0, 0, 0.7152], ["O", "9b", 0.0066, 0.6287, 0.9565], ["O", "9b", 0.0529, 0.3604, 0.7961]], "relaxed_in": "r²SCAN", "starting_structure": "a calculated one from the Alexandria database"}, "values": {"refractive_index_at_long_wavelengths": 2.42, "electronic_permittivity": 5.88, "refractive_index_at_589_nm": 2.57, "refractive_index_at_589_nm_by_polarisation": {"across c": 2.55, "along c": 2.6}, "birefringence_at_long_wavelengths": 0.041, "birefringence_at_589_nm": 0.045, "abbe_number": 13, "onset_of_direct_absorption_at_1_per_μm_eV": 3.25, "onset_above_band_gap_eV": 0.58, "onset_of_direct_absorption_at_10_per_μm_eV": 3.7, "direct_absorption_at_589_nm_per_μm": 0, "efficiency_of_an_ideal_solar_cell_0.5_μm_thick_by_direct_absorption_percent": 2.8}, "ground_state": {"method": "r²SCAN", "program": "dft", "energy_above_hull_meV_per_atom": 61, "magnetic_order": "ferromagnetic"}, "notes_on_the_results": {"notes": ["Every transition is moved up by 1.43 eV, which makes the least direct gap 2.77 eV, as in HSE06. The band gap in HSE06 is 2.67 eV, and without phonons nothing is absorbed between the two.", "The transition across r²SCAN's least direct gap, at the zone-boundary point k = (0.5, 0, 0.5), is forbidden or nearly so: its Kane energy 2|p|²/m is under 0.01 eV. The first transition at that point whose mean Kane energy is 1 eV or more lies 2.56 eV higher.", "Direct absorption that is under 1 per μm, but can still matter in a thick piece, begins at the least direct gap of 2.77 eV.", "The polarisations' onsets lie close together: their spread, from where one reaches 1 per μm to where all do, is 0.01 eV.", "Up to 10 eV, the mean ε₂, smoothed by 0.1 eV, has peaks of 8.7 at 4.7 eV and 8.5 at 5.7 eV.", "Sunlight (AM1.5G) offers 4.3 mA/cm² above the band gap of 2.67 eV, of which a film 500 nm thick on a mirror, with no reflection at its front, absorbs 1.3 by direct transitions. With only the radiative loss of a perfect absorber with that gap, a film's efficiency would be 2.8%. That is as uncertain as the absorption near the edge.", "The shift exceeds the gap that it corrects, so the strength of the absorption near the edge is uncertain. Where that absorption is strong, the index is uncertain too, even at long wavelengths. In a magnet one shift for all transitions is crude, and those within an ion's own shell, which colour many such crystals, are missing. With Np, spin–orbit coupling could lower the edge by anything from almost nothing to about 1.2 eV, and no value from this spectrum is corrected for that. If p, d or f levels of Np form a band edge, spin–orbit coupling mixes them, which can brighten a weak or forbidden transition, though not one that parity forbids. r²SCAN misplaces the f levels of Np, so the transitions from or to them are unreliable.", "The remaining notes are on the crystal's structure and ground state.", "The crystal's relaxation began in space group P1 with 10 atoms in the primitive cell, and ended within 0.03 Å of the higher symmetry of space group R3.", "The gap depends on the magnetic order: on the k-points of the final runs in r²SCAN, an order with opposed spins at +1.5 meV per Mn or Np atom has a gap about 0.3 eV wider than the given order's."]}, "run_times": {"this_property": ["HSE06 single point, 2 runs (10 atoms, 4×4×4 k-mesh, spin-polarised): 32 to 57 s each on 16 vCPUs.", "PBEsol+U single point, 2 runs (10 atoms, 3×3×3 k-mesh, spin-polarised): 7 to 9 s each on 4 vCPUs (Intel Xeon).", "PBEsol+U search for the lowest filling of the orbitals (10 atoms, 3×3×3 k-mesh, spin-polarised, light settings): 82 s on 4 vCPUs (Intel Xeon).", "r²SCAN single point with independent-particle optics, 2 runs (10 atoms, 8×8×8 k-mesh, spin-polarised): 61 s (1 k-point for the optics, 30 empty bands) and 81 s (43 empty bands, k·p interpolation between the k-points) on 16 vCPUs.", "Together these used 68 vCPU-minutes."]}}